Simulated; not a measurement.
{"formula": "CdGeAs2", "space_group": "I-42d", "property": "sound speeds, the Debye temperature, and rough estimates of the thermal conductivity", "method": {"name": "Christoffel's equation for sound, starting from the crystal as relaxed in PBE", "program": "dft", "run_in": "PBE", "by_quantity": ["Debye temperature, longitudinal speed of sound, transverse speed of sound: PBE, from the elastic constants"], "in_general": "The elastic constants, from strained cells in the ground state's own method, give the speeds and the Debye temperature. Cahill's model gives the conductivity of a glass, and Slack's formula a rough one for the crystal, with no scattering calculated and the anharmonicity guessed from Poisson's ratio. In our test on 51 measured crystals, with r²SCAN's elastic constants, Slack's was typically off by a factor of 2.6, either way. The ground state's own program gives the stresses. Our own scripts fit the elastic constants to them, and apply the published formulas."}, "structure": {"cell": {"a": 6.05, "c": 11.48}, "sites": [["Cd", "4a", 0, 0, 0], ["Ge", "4b", 0, 0, 0.5], ["As", "8d", 0.2768, 0.25, 0.125]], "relaxed_in": "PBE", "starting_structure": "a calculated one from the Materials Project"}, "values": {"longitudinal_sound_speed_of_a_polycrystal_in_km/s": 4.09, "shear_sound_speed_of_a_polycrystal_in_km/s": 2.26, "Debye_mean_of_the_sound_speeds_in_km/s": 2.5, "highest_sound_speed_in_any_direction_in_km/s": 4.36, "lowest_sound_speed_in_any_direction_in_km/s": 1.79, "acoustic_impedance_of_a_polycrystal_in_MRayl": 21.7, "Debye_temperature_from_the_elastic_constants_in_K": 250, "least_lattice_thermal_conductivity_at_300_K_by_Cahill's_model_in_W/(m_K)": 0.52, "lattice_thermal_conductivity_at_300_K_by_Slack's_formula_in_W/(m_K)": 3.7}, "notes_on_the_results": {"notes": ["Sound, from the elastic constants by the DFT code's PBE: in a polycrystal 4.09 km/s lengthwise and 2.26 in shear, from a bulk modulus of 52.5 GPa, a shear modulus of 27.1 GPa and a density of 5.29 g/cm³. Its acoustic impedance is 21.7 MRayl.", "The three waves' speeds in km/s are 3.87, 2.63 and 2.56 along a; 3.66, 2.63 and 2.63 along c. Over all directions they range from 1.79 to 4.36.", "Debye temperature: 250 K, from a mean speed of 2.50 km/s, which is over the single crystal's directions and weights the slowest waves most.", "Cahill's model gives 0.52 W/(m K) at 300 K for the conductivity that its lattice would have as a glass, which is roughly the least that it could have.", "Slack's formula gives 3.7 W/(m K) at 300 K, for 8 atoms in the primitive cell and a Grüneisen parameter of 1.65, which is only guessed from Poisson's ratio, 0.28. No scattering of phonons was calculated."]}, "run_times": {"this_calculation": ["PBE relaxation in a fixed cell for the elastic constants, 4 runs (8 atoms, 11×11×11 k-mesh, 4 steps): 65 to 74 s each on 16 vCPUs, summing to 4.7 min."]}}